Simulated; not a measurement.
{"formula": "Li2In2SiS6", "space_group": "Cc", "property": "relaxed structure and ground state", "method": {"name": "r²SCAN+D3", "program": "dft", "in_general": "The crystal is relaxed with density functional theory in a plane-wave PAW code, using r²SCAN+D3, with spin. That is r²SCAN, a meta-GGA functional, with the D3(BJ) correction for dispersion forces. DFT starts from a learned potential's guess (PET-MAD or PET-OMat) where that lies near the starting structure, and from the starting structure too where the guess goes far. A few collinear magnetic orders are tried wherever a moment survives, and the relaxation keeps the starting symmetry unless such an order lowers it. All this is at 0 K, for perfectly ordered crystals, without zero-point energy, spin–orbit coupling or a Hubbard U. D3 adds an attraction between pairs of atoms, whose strength goes by their elements and their numbers of neighbours. It is used with Becke–Johnson damping and without its three-body term. D4 has one, but its pair terms differ too, since they depend on charges and have other fitted numbers. In the binding between layers, chains or molecules, that difference outweighed the triples in about half of 38 crystals that we compared. For some elements the pairs' strength can change abruptly with the number of neighbours, which put steps of up to 75 meV per atom in the energies of their measured crystals as we scaled the cells. Such steps turned up with Cr, Mn, Fe, Co, Ni, Ge, Mo, Tc, Ru, Pd, In, Sn, W, Re, Tl and Pb, though seldom with some of them."}, "notes": ["The dispersion term of r²SCAN+D3 can change abruptly with an atom's number of neighbours. As we scaled measured crystals' cells, this put steps of up to 5 meV per atom in the energies of some with In. We didn't check this crystal or its elements' references for such a step. One could make its cell and energy wrong."], "values": {"volume_Å3_per_atom": 21.67, "density_g_per_cm3": 3.23, "formation_energy_eV_per_atom": -1.052, "band_gap_eV": 2.64, "least_direct_gap_eV": 2.64, "magnetic_order": "none"}, "structure": {"cell": {"a": 12.08, "b": 6.977, "c": 12.06, "beta": 110.28}, "sites": [["Li", "4a", 0, 0.1024, 0], ["Li", "4a", 0.2089, 0.2967, 0.6604], ["In", "4a", 0.0232, 0.3996, 0.3105], ["In", "4a", 0.3435, 0.0714, 0.0054], ["Si", "4a", 0.2749, 0.2344, 0.2489], ["S", "4a", 0.0174, 0.2521, 0.4941], ["S", "4a", 0.1992, 0.2625, 0.0633], ["S", "4a", 0.2056, 0.015, 0.7989], ["S", "4a", 0.2284, 0.4797, 0.3265], ["S", "4a", 0.3949, 0.2328, 0.6188], ["S", "4a", 0.4603, 0.2449, 0.3033]], "relaxed_in": "r²SCAN+D3", "starting_structure": "a measured one from the Crystallography Open Database", "before_relaxation": {"space_group": "Cc", "cell": {"a": 12.074, "b": 7.022, "c": 12.08, "beta": 110.06}, "sites": [["Li", "4a", 0, 0.0979, 0], ["Li", "4a", 0.2106, 0.3069, 0.6538], ["In", "4a", 0.0235, 0.402, 0.3089], ["In", "4a", 0.3443, 0.0703, 0.0039], ["Si", "4a", 0.2761, 0.2326, 0.2491], ["S", "4a", 0.0171, 0.2553, 0.4912], ["S", "4a", 0.2023, 0.2611, 0.0637], ["S", "4a", 0.2066, 0.0141, 0.7994], ["S", "4a", 0.2287, 0.4776, 0.3252], ["S", "4a", 0.397, 0.2287, 0.6183], ["S", "4a", 0.4616, 0.2431, 0.3035]]}}, "measured": ["Measured at an unlisted temperature: a = 12.074 Å, b = 7.022 Å, c = 12.080 Å and β = 110.06° (Yin et al., Inorganic Chemistry, 2012; COD 4329223). The relaxed volume is 0.9% smaller. In the measured cell, the relaxed fractional coordinates put every atom within 0.10 Å of its measured place."], "notes_on_the_results": {"notes": ["Relaxed Li₂In₂SiS₆: space group Cc, 22 atoms in the primitive cell, 21.67 Å³ per atom, 3.23 g/cm³", "Neighbours: Li1 and Li2 have 4 S at 2.49 to 2.59 Å [LiS₄, with angles of 87 to 123°]. In1 and In2 have 4 S at 2.46 to 2.52 Å [InS₄, with angles of 94 to 119°]. Si has 4 S (3 at 2.11 and 1 at 2.12 Å) [SiS₄ tetrahedron, angles 104 to 115°]. S1 and S5 have 2 In at 2.46 to 2.48 Å and 2 Li at 2.49 to 2.51 Å. S2, S3, S4 and S6 have 1 Si at 2.11 to 2.12 Å, 1 In at 2.48 to 2.52 Å and 1 Li at 2.49 to 2.59 Å. The shortest Li–Si distance is 3.45 Å, In–Si 3.51 Å, In–In 3.72 Å, Li–In 3.79 Å and Li–Li 3.81 Å.", "DFT ends in this structure both from the starting structure and from a learned potential's guess.", "Formation energy: −1.052 eV per atom, from bcc Li (space group Im-3m), fcc In (space group Fm-3m, not its usual form), Si (space group Fd-3m) and orthorhombic S₈ (space group Fddd).", "Magnetism: no moments survive from a start with parallel spins.", "Band gap (r²SCAN+D3): 2.64 eV, direct, at Γ."]}, "run_times": {"this_calculation": ["The learned potential PET-MAD, first guess at the structure, which DFT may not use (22 atoms): 13 s on 4 vCPUs (AMD EPYC).", "r²SCAN+D3 single point, 3 runs (22 atoms): from 7 s to 26 s (both of those: 24 k-points, spin-polarised) on 16 vCPUs, summing to 54 s.", "r²SCAN+D3 relaxation, 2 runs (22 atoms): 16 s (15 k-points, 5 steps) and 19 s (24 k-points, 6 steps) on 16 vCPUs (Intel Xeon).", "r²SCAN+D3 single point with band energies (22 atoms, 24 k-points, bands at 54 k-points): 12 s on 16 vCPUs (AMD EPYC).", "r²SCAN+D3 single point with band energies (22 atoms, 24 k-points, bands at 5 k-points): 34 s on 4 vCPUs (Intel Xeon).", "s-dftd3, D3 dispersion energies at several volumes (22 atoms): 1 s on 4 vCPUs (AMD EPYC).", "Together these used 30 vCPU-minutes."]}}